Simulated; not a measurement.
{"formula": "C8H8Cd2N16", "space_group": "P2_1/c", "property": "band gap", "method": {"name": "HSE06, without phonons or spin–orbit coupling, but for the values that name the coupling", "program": "dft", "known_error": "In our tests on 150 semiconductors to which it gave 1 to 4 eV, HSE06 missed the measured gap by 0.3 eV on average, and was up to about 1 eV too narrow in ionic ones."}, "notes": ["HSE06's band edges were sought on its k-mesh, at points where the ground state's bands lie at or near their edges, and where its own levels pointed to a narrower gap. So a place that symmetry doesn't fix is usually taken from those bands, and is only rough.", "Coordinates of k are in the reciprocal axes of the conventional cell."], "values": {"band_gap_eV": 2.74, "gap_type": "indirect, but nearly direct", "valence_top_at": "near k = (0.33, 0, −0.5)", "conduction_bottom_at": "Γ", "least_direct_gap_eV": 2.75, "least_direct_gap_at": "Γ", "band_gap_with_spin_orbit_eV": 2.75}, "structure": {"cell": {"a": 8.612, "b": 8.535, "c": 13.141, "beta": 129.68}, "sites": [["Cd", "4e", 0.13, 0.189, 0.1336], ["C", "4e", 0.0156, 0.5858, 0.7425], ["C", "4e", 0.2155, 0.2204, 0.9209], ["C", "4e", 0.2314, 0.5938, 0.0961], ["C", "4e", 0.389, 0.7096, 0.6104], ["N", "4e", 0.0175, 0.5494, 0.6459], ["N", "4e", 0.0871, 0.018, 0.5529], ["N", "4e", 0.1257, 0.1933, 0.7927], ["N", "4e", 0.135, 0.1364, 0.9624], ["N", "4e", 0.2043, 0.73, 0.0333], ["N", "4e", 0.3655, 0.17, 0.4968], ["N", "4e", 0.4209, 0.5702, 0.2053], ["N", "4e", 0.4775, 0.1969, 0.2855], ["H", "4e", 0.1173, 0.5336, 0.8397], ["H", "4e", 0.4618, 0.162, 0.4777], ["H", "4e", 0.4376, 0.1771, 0.5948], ["H", "4e", 0.4292, 0.5974, 0.5955]], "relaxed_in": "r²SCAN+rVV10", "starting_structure": "a measured one from the Crystallography Open Database"}, "ground_state": {"method": "r²SCAN+rVV10", "program": "dft", "energy_above_hull_meV_per_atom": 162, "band_gap_eV": 1.86, "magnetic_order": "none"}, "notes_on_the_results": {"notes": ["At their nearest, the two edges' k-points lie 0.27 Å⁻¹ apart.", "The gap with spin–orbit coupling is HSE06's, plus the 0.01 eV that the coupling adds to the gap in r²SCAN on this structure."]}, "run_times": {"this_property": ["HSE06 single point with band energies (68 atoms, 18 k-points, bands at 6 k-points): 49 s on 32 vCPUs (AMD EPYC).", "r²SCAN single point, 2 runs (68 atoms): 9 s (18 k-points) and 18 s (54 k-points) on 16 vCPUs (AMD EPYC).", "r²SCAN single point with band energies, 2 runs (68 atoms, 18 k-points): 16 s (bands at 17 k-points) and 30 s (bands at 59 k-points) on 16 vCPUs (AMD EPYC).", "r²SCAN+SOC single point with band energies (68 atoms, 18 k-points, with a search for the band edges over many further k-points): 46 s on 16 vCPUs (AMD EPYC).", "Together these used 58 vCPU-minutes.", "Of these, the runs added for a study of the band edges with spin–orbit coupling (methods run: r²SCAN, r²SCAN+SOC) used 32 vCPU-minutes.", "A calculation may also rest on runs that weren't added for it."]}}